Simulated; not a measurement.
{"formula": "SrPd2Al3", "space_group": "Cmcm", "property": "electric field gradients and quadrupole couplings", "method": {"name": "r²SCAN", "program": "our DFT code", "known_error": "In our tests on 74 crystals, 83 quadrupole couplings of various elements lay typically 10% from the measured ones, and within 25% four times in five, though small ones can be far off."}, "notes": ["The gradients are for atoms at rest. Vzz is the tensor's principal value of largest size. A coupling is the size of eQVzz/h, for the isotope's tabulated quadrupole moment Q (Stone, IAEA, INDC(NDS)-0833, 2021). A site's number counts its element's sites in the structure's order.", "The gradient at Pd is what is left of large parts that cancel. In our repeats of gradients over 0.3 × 10²¹ V/m² that passed our other checks, our DFT code's and VASP's sizes differed by over a quarter at 3 of 36 sites of Pd and 12 of 55 of Pt."], "caution": "Some of these results are doubtful; see the notes after them.", "values": {"sites": {"Sr": {"Vzz_1e21_V_per_m2": -4.25, "asymmetry": 0.33, "isotope": "87Sr", "quadrupole_coupling_size_MHz": 31.4, "highest_NQR_line_MHz": 5.18}, "Pd": {"Vzz_1e21_V_per_m2": -6.3, "asymmetry": 0.34, "isotope": "105Pd", "quadrupole_coupling_size_MHz": 101, "highest_NQR_line_MHz": 29.5}, "Al1": {"Vzz_1e21_V_per_m2": -2.16, "asymmetry": 0.8, "Vzz_axis": "along a", "isotope": "27Al", "quadrupole_coupling_size_MHz": 7.66, "highest_NQR_line_MHz": 2.09}, "Al2": {"Vzz_1e21_V_per_m2": -2.93, "asymmetry": 0.6, "Vzz_axis": "at 35° to its shortest bond (to Pd)", "isotope": "27Al", "quadrupole_coupling_size_MHz": 10.4, "highest_NQR_line_MHz": 2.93}}}, "structure": {"cell": {"a": 10.482, "b": 8.102, "c": 5.494}, "sites": [["Sr", "4c", 0, 0.156, 0.25], ["Pd", "8e", 0.2975, 0, 0], ["Al", "4c", 0, 0.5647, 0.25], ["Al", "8g", 0.1946, 0.7766, 0.25]], "relaxed_in": "r²SCAN", "starting_structure": "a calculated one from the Alexandria database"}, "ground_state": {"method": "r²SCAN", "program": "our DFT code", "energy_above_hull_meV_per_atom": 6, "magnetic_order": "none"}, "notes_on_the_results": {"notes": ["By Löwdin's projections, Al1's p orbital along the axis of Vzz holds 0.82 electrons, and the two across it 0.74 each on average; Al2's p orbital along the axis of Vzz holds 0.83 electrons, and the two across it 0.70 each on average. These counts move charge from anions to cations, so they compare only between sites with like neighbours, and to about 0.03 electron. In our tests an imbalance of under 0.2 electron followed the gradient poorly.", "At Sr and Pd, a coarser mesh of k-points may change the gradient by up to a quarter, or by 0.04 × 10²¹ V/m² where it is small.", "Where the asymmetry is near 1, Vzz's sign and axis say little."]}, "run_times": {"this_property": ["Our DFT code, r²SCAN single point with electric field gradients (12 atoms, 768 k-points): 11 s on 16 vCPUs (AMD EPYC).", "Our DFT code, r²SCAN single point with electric field gradients (12 atoms, 360 k-points): 19 s on 4 vCPUs (AMD EPYC).", "Our DFT code, r²SCAN single point (12 atoms, 360 k-points): 33 s on 4 vCPUs (AMD EPYC).", "Together these used 6.4 vCPU-minutes."]}}